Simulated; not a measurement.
{"formula": "SeS", "space_group": "P2_12_12_1", "property": "Bader charges", "method": {"name": "r²SCAN+rVV10, with Bader's analysis of the density", "program": "our DFT code", "known_error": "In our tests on over 100 crystals, our DFT code's and VASP's mean charges of an element differed by 0.01 e in the median, and by about 0.3 e at most, in perchlorates, where our DFT code's match a calculation with all the electrons."}, "notes": ["Sites are numbered by element in the order of the structure's list, and are given only where an element's atoms differ by 0.05 e or more.", "A Bader charge is not an oxidation state: in a salt it's usually smaller, and in an alloy it also counts how the atoms share the space.", "Our own script averages the atoms' charges, and gives any maximum of the density on a bond between two like atoms of a non-metal or metalloid to those atoms.", "The remaining notes are on the crystal's structure and ground state.", "The gap in r²SCAN+rVV10 is typically 20 to 30% too narrow, by our tests."], "caution": "The crystal's structure or ground state is in some doubt; see the notes after the results.", "values": {"mean_charges_e": {"Se": 0.26, "S": -0.26}, "charges_of_unlike_sites_e": {"Se1": 0.29, "Se2": 0.23}, "mean_basin_volumes_Å3": {"Se": 27.2, "S": 25.1}}, "structure": {"cell": {"a": 7.356, "b": 6.777, "c": 8.402}, "sites": [["Se", "4a", -0.0025, 0.1759, 0.0736], ["Se", "4a", 0.3114, 0.7745, 0.1034], ["S", "4a", 0.2485, 0.5708, 0.3108], ["S", "4a", 0.2463, 0.0648, 0.2009]], "relaxed_in": "r²SCAN+rVV10", "starting_structure": "a calculated one from the Alexandria database"}, "ground_state": {"method": "r²SCAN+rVV10", "program": "our DFT code", "energy_above_hull_meV_per_atom": 56, "magnetic_order": "none"}, "notes_on_the_results": {"notes": ["The remaining notes are on the crystal's structure and ground state.", "The crystal's relaxation moved far from the starting structure.", "Another structure of this formula, one built by analogy with a form of TeSe, in space group P1, lies 14 meV per atom below the crystal."]}, "run_times": {"this_property": ["Our DFT code, r²SCAN+rVV10 single point with Bader charges (16 atoms, 96 k-points): 17 s on 16 vCPUs (AMD EPYC)."]}}